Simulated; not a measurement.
{"formula": "ScRuIrSi", "space_group": "F-43m", "property": "Bader charges", "method": {"name": "r²SCAN, with Bader's analysis of the density", "program": "our DFT code", "known_error": "In our tests on over 100 crystals, our DFT code's and VASP's mean charges of an element differed by 0.01 e in the median, and by about 0.3 e at most, in perchlorates, where our DFT code's match a calculation with all the electrons."}, "notes": ["A Bader charge is not an oxidation state: in a salt it's usually smaller, and in an alloy it also counts how the atoms share the space.", "Our own script averages the atoms' charges, and gives any maximum of the density on a bond between two like atoms of a non-metal or metalloid to those atoms.", "Electrons between the atoms, as in an electride, count as an atom's unless the density has a maximum there.", "The values leave out spin–orbit coupling."], "caution": "The crystal's structure or ground state is in some doubt; see the notes after the results.", "structure": {"cell": {"a": 6.095}, "sites": [["Sc", "4a", 0, 0, 0], ["Ru", "4c", 0.25, 0.25, 0.25], ["Ir", "4d", 0.75, 0.75, 0.75], ["Si", "4b", 0.5, 0.5, 0.5]], "relaxed_in": "r²SCAN", "starting_structure": "a calculated one from the Alexandria database"}, "values": {"mean_charges_e": {"Sc": 1.52, "Ru": -0.64, "Ir": -1.37, "Si": 0.48}, "mean_basin_volumes_Å3": {"Sc": 8.6, "Ru": 16.5, "Ir": 19.7, "Si": 11.8}}, "ground_state": {"method": "r²SCAN", "program": "our DFT code", "energy_above_hull_meV_per_atom": 43, "magnetic_order": "none"}, "notes_on_the_results": {"notes": ["The remaining notes are on the crystal's structure and ground state.", "The ground state's bands, in r²SCAN, touch or overlap only slightly, and that functional can close a real gap."]}, "run_times": {"this_property": ["Our DFT code, r²SCAN single point with Bader charges (4 atoms, 16×16×16 k-mesh): 15 s on 4 vCPUs (AMD EPYC)."]}}